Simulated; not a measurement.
{"material": "monolayer arsenene on Ta₂Se", "family": "contacts to monolayer semiconductors", "design": {"channel": "arsenene", "contact": "Ta2Se", "face": null}, "system": "monolayer arsenene on Ta₂Se", "channel": "arsenene", "contact": "Ta₂Se", "contact_structure": "tetragonal", "contact_face": "(001)", "method": "One unstrained sheet on a slab of the contact, relaxed in r²SCAN+rVV10 by our DFT code, with 0.1 eV of Gaussian smearing, from a structure that the learned potential PET-MAD had chosen and relaxed. The free sheet's HSE06 band edges, with spin–orbit shifts from r²SCAN in VASP, are placed by the electrostatic potential at the sheet's innermost atoms. The values are the cells' weighted mean.", "check_against_measurements": {"summary": "Against published spectra of 18 monolayers on clean conductors (such as those of Bruix et al.), hole barriers were 0.20 eV off (root mean square, and 0.64 at worst), and the change from one channel to another 0.13 eV off, while three monolayer transistors' electron barriers (Xing et al. and Liu et al.) were 0.16 to 0.63 eV under the calculated ones. The change from one contact to another is much less sure: in those spectra it was 0.23 eV off, no better than predicting no change (0.20), and in devices, mostly of thicker flakes that were calculated as one sheet, it was 0.34 eV off against 0.42, a gain that rests on one laboratory's series, with only 5 of 14 large calculated changes measured at half their size or more. One more measured contact gave no result, as its relaxation didn't settle. A later comparison, with one spectrum each of MoSSe, WSSe, PtTe₂, phosphorene, arsenene and PbI₂ (such as that of Sakano et al.), was worse: their hole barriers were 0.38 eV off (0.73 for phosphorene), and a change of channel 0.41 eV, against 0.73 for predicting none. Beyond those, only the dichalcogenides of Mo and W, PtSe₂, InSe and GaSe were compared. The other properties, the metallic compounds and most of the other contacts weren't.", "properties": {"electron barrier": {"bar": "missed, with an error of 0.23 eV in a change of contact in spectra, against 0.20 for predicting no change, though it met the bar in devices and, over all the spectra, for a change of channel", "least_change_taken_as_resolved": "0.45 eV"}, "hole barrier": {"bar": "missed, with an error of 0.23 eV in a change of contact in spectra, against 0.20 for predicting no change, though it met the bar in devices and, over all the spectra, for a change of channel", "least_change_taken_as_resolved": "0.45 eV"}}, "failed": {"a barrier's change between two contacts, against spectra": "an error in a change of 0.23 eV, against a bar of 0.40 and 0.20 for predicting no change, though it beat that against devices"}}, "limits": "This is an ideal, clean and static contact to an undoped sheet, unlike a metal that is evaporated straight onto one. The free sheet's edges are moved rigidly, which leaves out the contact's screening of the gap and the mixing of their states. Barriers read from transistors can be far lower. Only pure Fe, Co and Ni have spin, and no charge density wave is looked for, though a contact's free top layer can relax into one. The sheet can shift one thin slab's work function by up to about 0.3 eV.", "definitions": "The electron barrier is the sheet's conduction edge less the Fermi level, and the hole barrier the Fermi level less its valence edge. The spacing is between the two facing planes of atoms. The work of separation parts the two without letting either relax.", "free_sheet": {"structure": "buckled honeycomb", "lattice_A": [3.559, 3.559], "ionisation_energy_eV": 5.683, "electron_affinity_eV": 3.578}, "values": {"electron_barrier_eV": 0.462, "hole_barrier_eV": 1.643, "work_function_of_slab_underside_eV": 3.779, "vacuum_level_change_on_adding_sheet_eV": 0.269, "rigid_work_of_separation_J_per_m2": 0.311, "spacing_between_outer_planes_A": 3.328}, "cells": [{"contact_thickness": "1 layer", "contact_strains": [0.0355, -0.0036], "area_A2": 175.55, "weight": 0.505, "values": {"electron_barrier_eV": 0.475, "hole_barrier_eV": 1.63, "work_function_of_slab_underside_eV": 3.831, "vacuum_level_change_on_adding_sheet_eV": 0.231, "rigid_work_of_separation_J_per_m2": 0.301, "spacing_between_outer_planes_A": 3.342}, "largest_force_eV_per_A": 0.012, "structure_from_learned_potential": {"cell_A": [[14.238, 0.0, 0.0], [-7.119, 12.33, 0.0], [0.0, 0.0, 26.045]], "symbols": ["As", "As", "As", "As", "As", "As", "As", "As", "As", "As", "As", "As", "As", "As", "As", "As", "As", "As", "As", "As", "As", "As", "As", "As", "As", "As", "As", "As", "As", "As", "As", "As", "Se", "Se", "Se", "Se", "Se", "Se", "Se", "Se", "Se", "Se", "Se", "Se", "Se", "Se", "Se", "Ta", "Ta", "Ta", "Ta", "Ta", "Ta", "Ta", "Ta", "Ta", "Ta", "Ta", "Ta", "Ta", "Ta", "Ta", "Ta", "Ta", "Ta", "Ta", "Ta", "Ta", "Ta", "Ta", "Ta", "Ta", "Ta", "Ta", "Ta", "Ta", "Ta", "Ta", "Ta", "Ta", "Ta", "Ta", "Ta", "Ta", "Ta", "Ta", "Ta", "Ta", "Ta", "Ta", "Ta", "Ta", "Ta", "Ta", "Ta", "Ta", "Ta", "Ta", "Ta", "Ta", "Ta", "Ta", "Ta", "Ta", "Ta", "Ta", "Ta", "Se", "Se", "Se", "Se", "Se", "Se", "Se", "Se", "Se", "Se", "Se", "Se", "Se", "Se", "Se"], "positions_A": [[8.43, 6.662, 17.514], [10.155, 7.664, 18.98], [6.644, 9.74, 17.45], [8.369, 10.759, 18.906], [4.825, 12.811, 17.442], [6.598, 13.814, 18.851], [3.051, 15.895, 17.51], [4.824, 16.876, 18.93], [11.948, 6.641, 17.621], [13.728, 7.662, 18.999], [10.215, 9.735, 17.625], [11.943, 10.786, 19.045], [8.428, 12.81, 17.525], [10.147, 13.876, 18.95], [6.604, 15.893, 17.516], [8.378, 16.927, 18.897], [15.456, 6.661, 17.534], [17.286, 7.689, 18.838], [13.682, 9.732, 17.641], [15.52, 10.762, 18.926], [11.95, 12.827, 17.633], [13.742, 13.882, 18.959], [10.162, 15.904, 17.524], [11.945, 16.965, 18.867], [19.059, 6.662, 17.446], [20.839, 7.688, 18.825], [17.239, 9.74, 17.462], [19.063, 10.748, 18.796], [15.461, 12.81, 17.539], [17.294, 13.821, 18.854], [13.729, 15.904, 17.523], [15.513, 16.934, 18.887], [0.001, 0.003, 14.096], [4.748, -0.005, 14.085], [2.375, 2.465, 14.096], [0.004, 4.94, 14.097], [-2.37, 7.408, 14.091], [-4.747, 9.868, 14.088], [9.498, 0.004, 14.093], [7.123, 2.464, 14.094], [4.75, 4.93, 14.097], [2.378, 7.404, 14.095], [0.007, 9.87, 14.088], [11.868, 2.473, 14.099], [9.494, 4.939, 14.1], [7.118, 7.402, 14.093], [4.749, 9.869, 14.097], [7.122, 9.872, 12.888], [-2.369, 9.869, 12.892], [2.376, 0.005, 12.89], [0.003, 2.472, 12.892], [-2.369, 4.94, 12.894], [9.496, 7.406, 12.892], [2.377, 9.872, 12.888], [7.123, 0.005, 12.89], [4.75, 2.469, 12.896], [2.378, 4.939, 12.895], [0.004, 7.407, 12.892], [4.75, 12.336, 12.889], [9.496, 2.473, 12.892], [7.123, 4.937, 12.894], [4.749, 7.407, 12.89], [0.001, 0.0, 11.296], [4.747, -0.002, 11.291], [2.374, 2.465, 11.296], [0.001, 4.935, 11.297], [-2.372, 7.401, 11.294], [-4.745, 9.865, 11.292], [9.493, 0.0, 11.294], [7.119, 2.465, 11.295], [4.747, 4.931, 11.298], [2.374, 7.4, 11.296], [0.001, 9.866, 11.292], [11.866, 2.468, 11.298], [9.493, 4.934, 11.297], [7.12, 7.399, 11.296], [4.747, 9.865, 11.296], [7.119, 9.864, 9.78], [-2.373, 9.864, 9.78], [2.373, 0.0, 9.78], [0.0, 2.466, 9.78], [-2.373, 4.932, 9.78], [9.492, 7.398, 9.78], [2.373, 9.864, 9.78], [7.119, 0.0, 9.78], [4.746, 2.466, 9.78], [2.373, 4.932, 9.78], [0.0, 7.398, 9.78], [4.746, 12.33, 9.78], [9.492, 2.466, 9.78], [7.119, 4.932, 9.78], [4.746, 7.398, 9.78], [0.0, 0.0, 8.188], [4.746, 0.0, 8.188], [2.373, 2.466, 8.188], [0.0, 4.932, 8.188], [-2.373, 7.398, 8.188], [-4.746, 9.864, 8.188], [9.492, 0.0, 8.188], [7.119, 2.466, 8.188], [4.746, 4.932, 8.188], [2.373, 7.398, 8.188], [0.0, 9.864, 8.188], [11.865, 2.466, 8.188], [9.492, 4.932, 8.188], [7.119, 7.398, 8.188], [4.746, 9.864, 8.188], [7.119, 9.864, 7.0], [-2.373, 9.864, 7.0], [2.373, 0.0, 7.0], [0.0, 2.466, 7.0], [-2.373, 4.932, 7.0], [9.492, 7.398, 7.0], [2.373, 9.864, 7.0], [7.119, 0.0, 7.0], [4.746, 2.466, 7.0], [2.373, 4.932, 7.0], [0.0, 7.398, 7.0], [4.746, 12.33, 7.0], [9.492, 2.466, 7.0], [7.119, 4.932, 7.0], [4.746, 7.398, 7.0]]}, "structure_after_dft": {"cell_A": [[14.238, 0.0, 0.0], [-7.119, 12.33, 0.0], [0.0, 0.0, 26.045]], "symbols": ["As", "As", "As", "As", "As", "As", "As", "As", "As", "As", "As", "As", "As", "As", "As", "As", "As", "As", "As", "As", "As", "As", "As", "As", "As", "As", "As", "As", "As", "As", "As", "As", "Se", "Se", "Se", "Se", "Se", "Se", "Se", "Se", "Se", "Se", "Se", "Se", "Se", "Se", "Se", "Ta", "Ta", "Ta", "Ta", "Ta", "Ta", "Ta", "Ta", "Ta", "Ta", "Ta", "Ta", "Ta", "Ta", "Ta", "Ta", "Ta", "Ta", "Ta", "Ta", "Ta", "Ta", "Ta", "Ta", "Ta", "Ta", "Ta", "Ta", "Ta", "Ta", "Ta", "Ta", "Ta", "Ta", "Ta", "Ta", "Ta", "Ta", "Ta", "Ta", "Ta", "Ta", "Ta", "Ta", "Ta", "Ta", "Ta", "Ta", "Ta", "Ta", "Ta", "Ta", "Ta", "Ta", "Ta", "Ta", "Ta", "Ta", "Ta", "Ta", "Se", "Se", "Se", "Se", "Se", "Se", "Se", "Se", "Se", "Se", "Se", "Se", "Se", "Se", "Se"], "positions_A": [[8.43, 6.652, 17.458], [10.149, 7.661, 18.924], [6.653, 9.735, 17.328], [8.351, 10.767, 18.808], [4.819, 12.816, 17.307], [6.584, 13.803, 18.739], [3.042, 15.901, 17.44], [4.827, 16.867, 18.856], [11.95, 6.646, 17.571], [13.737, 7.656, 18.946], [10.226, 9.734, 17.576], [11.94, 10.775, 19.02], [8.447, 12.824, 17.441], [10.134, 13.878, 18.916], [6.606, 15.899, 17.435], [8.369, 16.92, 18.84], [15.456, 6.652, 17.477], [17.289, 7.704, 18.759], [13.674, 9.733, 17.604], [15.539, 10.769, 18.846], [11.951, 12.82, 17.625], [13.749, 13.885, 18.937], [10.179, 15.906, 17.498], [11.942, 16.989, 18.85], [19.059, 6.654, 17.386], [20.838, 7.709, 18.743], [17.224, 9.736, 17.352], [19.066, 10.751, 18.658], [15.44, 12.825, 17.474], [17.31, 13.811, 18.755], [13.712, 15.906, 17.508], [15.52, 16.932, 18.841], [-0.004, 0.004, 14.124], [4.745, -0.012, 14.121], [2.37, 2.456, 14.129], [0.002, 4.948, 14.131], [-2.373, 7.414, 14.123], [-4.75, 9.865, 14.118], [9.496, 0.002, 14.123], [7.122, 2.451, 14.129], [4.746, 4.911, 14.132], [2.378, 7.396, 14.124], [0.004, 9.866, 14.118], [11.865, 2.486, 14.134], [9.49, 4.942, 14.131], [7.115, 7.393, 14.125], [4.747, 9.864, 14.118], [7.118, 9.865, 12.914], [-2.373, 9.866, 12.917], [2.371, -0.001, 12.918], [-0.002, 2.472, 12.924], [-2.373, 4.941, 12.926], [9.491, 7.401, 12.919], [2.375, 9.865, 12.914], [7.121, -0.003, 12.919], [4.746, 2.457, 12.923], [2.374, 4.928, 12.923], [0.001, 7.403, 12.92], [4.746, 12.337, 12.917], [9.494, 2.47, 12.924], [7.119, 4.925, 12.923], [4.746, 7.392, 12.917], [-0.002, 0.002, 11.315], [4.745, -0.001, 11.312], [2.372, 2.465, 11.317], [0.0, 4.933, 11.317], [-2.373, 7.399, 11.314], [-4.749, 9.864, 11.312], [9.495, 0.001, 11.314], [7.12, 2.464, 11.316], [4.746, 4.93, 11.318], [2.375, 7.397, 11.315], [0.003, 9.865, 11.312], [11.865, 2.469, 11.319], [9.491, 4.933, 11.318], [7.117, 7.397, 11.315], [4.746, 9.864, 11.314], [7.119, 9.864, 9.817], [-2.373, 9.864, 9.817], [2.373, 0.0, 9.817], [0.0, 2.466, 9.817], [-2.373, 4.932, 9.817], [9.492, 7.398, 9.817], [2.373, 9.864, 9.817], [7.119, 0.0, 9.817], [4.746, 2.466, 9.817], [2.373, 4.932, 9.817], [0.0, 7.398, 9.817], [4.746, 12.33, 9.817], [9.492, 2.466, 9.817], [7.119, 4.932, 9.817], [4.746, 7.398, 9.817], [0.0, 0.0, 8.214], [4.746, 0.0, 8.214], [2.373, 2.466, 8.214], [0.0, 4.932, 8.214], [-2.373, 7.398, 8.214], [-4.746, 9.864, 8.214], [9.492, 0.0, 8.214], [7.119, 2.466, 8.214], [4.746, 4.932, 8.214], [2.373, 7.398, 8.214], [0.0, 9.864, 8.214], [11.865, 2.466, 8.214], [9.492, 4.932, 8.214], [7.119, 7.398, 8.214], [4.746, 9.864, 8.214], [7.119, 9.864, 7.007], [-2.373, 9.864, 7.007], [2.373, 0.0, 7.007], [0.0, 2.466, 7.007], [-2.373, 4.932, 7.007], [9.492, 7.398, 7.007], [2.373, 9.864, 7.007], [7.119, 0.0, 7.007], [4.746, 2.466, 7.007], [2.373, 4.932, 7.007], [0.0, 7.398, 7.007], [4.746, 12.33, 7.007], [9.492, 2.466, 7.007], [7.119, 4.932, 7.007], [4.746, 7.398, 7.007]]}}, {"contact_thickness": "1 layer", "contact_strains": [0.0026, -0.0352], "area_A2": 164.58, "weight": 0.495, "values": {"electron_barrier_eV": 0.449, "hole_barrier_eV": 1.656, "work_function_of_slab_underside_eV": 3.727, "vacuum_level_change_on_adding_sheet_eV": 0.307, "rigid_work_of_separation_J_per_m2": 0.321, "spacing_between_outer_planes_A": 3.313}, "largest_force_eV_per_A": 0.006, "structure_from_learned_potential": {"cell_A": [[-10.678, 0.0, 0.0], [5.339, -15.413, 0.0], [0.0, 0.0, 26.257]], "symbols": ["As", "As", "As", "As", "As", "As", "As", "As", "As", "As", "As", "As", "As", "As", "As", "As", "As", "As", "As", "As", "As", "As", "As", "As", "As", "As", "As", "As", "As", "As", "Se", "Se", "Se", "Se", "Se", "Se", "Se", "Se", "Se", "Se", "Se", "Se", "Se", "Se", "Se", "Ta", "Ta", "Ta", "Ta", "Ta", "Ta", "Ta", "Ta", "Ta", "Ta", "Ta", "Ta", "Ta", "Ta", "Ta", "Ta", "Ta", "Ta", "Ta", "Ta", "Ta", "Ta", "Ta", "Ta", "Ta", "Ta", "Ta", "Ta", "Ta", "Ta", "Ta", "Ta", "Ta", "Ta", "Ta", "Ta", "Ta", "Ta", "Ta", "Ta", "Ta", "Ta", "Ta", "Ta", "Ta", "Ta", "Ta", "Ta", "Ta", "Ta", "Ta", "Ta", "Ta", "Ta", "Ta", "Ta", "Ta", "Ta", "Ta", "Ta", "Se", "Se", "Se", "Se", "Se", "Se", "Se", "Se", "Se", "Se", "Se", "Se", "Se", "Se", "Se"], "positions_A": [[-4.304, -26.736, 17.792], [-2.54, -25.718, 19.192], [-6.112, -23.676, 17.83], [-4.337, -22.621, 19.183], [-7.915, -20.612, 17.815], [-6.125, -19.54, 19.138], [-9.678, -17.525, 17.768], [-7.889, -16.47, 19.11], [-0.734, -26.716, 17.828], [1.03, -25.732, 19.257], [-2.536, -23.651, 17.837], [-0.786, -22.633, 19.254], [-4.346, -20.584, 17.778], [-2.589, -19.534, 19.167], [-6.117, -17.5, 17.735], [-4.347, -16.46, 19.12], [-7.87, -14.405, 17.746], [-6.101, -13.39, 19.15], [2.812, -26.742, 17.861], [4.613, -25.728, 19.209], [1.01, -23.669, 17.898], [2.808, -22.639, 19.234], [-0.786, -20.596, 17.85], [1.004, -19.55, 19.192], [-2.555, -17.493, 17.768], [-0.767, -16.48, 19.146], [-4.308, -14.387, 17.773], [-2.528, -13.411, 19.189], [-0.754, -14.417, 17.784], [1.039, -13.392, 19.143], [-6.403, -2.054, 14.336], [-3.201, -1.024, 14.338], [0.003, 0.002, 14.335], [-5.334, -5.136, 14.315], [-2.132, -4.106, 14.329], [1.072, -3.08, 14.343], [-4.268, -8.217, 14.303], [-1.067, -7.187, 14.328], [2.141, -6.163, 14.338], [-3.204, -11.298, 14.311], [0.0, -10.271, 14.335], [3.207, -9.246, 14.33], [-2.134, -14.381, 14.333], [1.069, -13.354, 14.342], [4.273, -12.329, 14.328], [-8.542, -1.026, 13.078], [-5.337, 0.003, 13.079], [3.202, -14.384, 13.074], [-7.476, -4.107, 13.076], [-4.268, -3.078, 13.073], [-1.066, -2.052, 13.074], [-6.41, -7.191, 13.069], [-3.199, -6.16, 13.067], [0.004, -5.133, 13.076], [-5.343, -10.274, 13.068], [-2.131, -9.244, 13.068], [1.069, -8.218, 13.078], [-4.272, -13.358, 13.071], [-1.065, -12.328, 13.074], [2.134, -11.302, 13.077], [-6.405, -2.056, 11.433], [-3.202, -1.028, 11.435], [0.001, -0.001, 11.434], [-5.336, -5.139, 11.428], [-2.134, -4.11, 11.432], [1.069, -3.083, 11.436], [-4.27, -8.221, 11.425], [-1.066, -7.192, 11.431], [2.137, -6.167, 11.434], [-3.204, -11.304, 11.427], [0.002, -10.275, 11.433], [3.204, -9.25, 11.431], [-2.136, -14.386, 11.432], [1.069, -13.359, 11.436], [4.272, -12.333, 11.431], [-8.543, -1.028, 9.882], [-5.339, 0.0, 9.882], [3.204, -14.385, 9.882], [-7.475, -4.11, 9.882], [-4.271, -3.082, 9.882], [-1.068, -2.055, 9.882], [-6.407, -7.193, 9.882], [-3.204, -6.165, 9.882], [0.0, -5.138, 9.882], [-5.339, -10.275, 9.882], [-2.136, -9.248, 9.882], [1.068, -8.22, 9.882], [-4.271, -13.358, 9.882], [-1.068, -12.33, 9.882], [2.136, -11.303, 9.882], [-6.407, -2.055, 8.246], [-3.204, -1.028, 8.246], [0.0, 0.0, 8.246], [-5.339, -5.138, 8.246], [-2.136, -4.11, 8.246], [1.068, -3.082, 8.246], [-4.271, -8.22, 8.246], [-1.068, -7.193, 8.246], [2.136, -6.165, 8.246], [-3.204, -11.303, 8.246], [0.0, -10.275, 8.246], [3.204, -9.248, 8.246], [-2.136, -14.385, 8.246], [1.068, -13.358, 8.246], [4.271, -12.33, 8.246], [-8.543, -1.028, 7.0], [-5.339, 0.0, 7.0], [3.204, -14.385, 7.0], [-7.475, -4.11, 7.0], [-4.271, -3.082, 7.0], [-1.068, -2.055, 7.0], [-6.407, -7.193, 7.0], [-3.204, -6.165, 7.0], [0.0, -5.138, 7.0], [-5.339, -10.275, 7.0], [-2.136, -9.248, 7.0], [1.068, -8.22, 7.0], [-4.271, -13.358, 7.0], [-1.068, -12.33, 7.0], [2.136, -11.303, 7.0]]}, "structure_after_dft": {"cell_A": [[-10.678, 0.0, 0.0], [5.339, -15.413, 0.0], [0.0, 0.0, 26.257]], "symbols": ["As", "As", "As", "As", "As", "As", "As", "As", "As", "As", "As", "As", "As", "As", "As", "As", "As", "As", "As", "As", "As", "As", "As", "As", "As", "As", "As", "As", "As", "As", "Se", "Se", "Se", "Se", "Se", "Se", "Se", "Se", "Se", "Se", "Se", "Se", "Se", "Se", "Se", "Ta", "Ta", "Ta", "Ta", "Ta", "Ta", "Ta", "Ta", "Ta", "Ta", "Ta", "Ta", "Ta", "Ta", "Ta", "Ta", "Ta", "Ta", "Ta", "Ta", "Ta", "Ta", "Ta", "Ta", "Ta", "Ta", "Ta", "Ta", "Ta", "Ta", "Ta", "Ta", "Ta", "Ta", "Ta", "Ta", "Ta", "Ta", "Ta", "Ta", "Ta", "Ta", "Ta", "Ta", "Ta", "Ta", "Ta", "Ta", "Ta", "Ta", "Ta", "Ta", "Ta", "Ta", "Ta", "Ta", "Ta", "Ta", "Ta", "Ta", "Se", "Se", "Se", "Se", "Se", "Se", "Se", "Se", "Se", "Se", "Se", "Se", "Se", "Se", "Se"], "positions_A": [[-4.31, -26.722, 17.731], [-2.533, -25.728, 19.133], [-6.113, -23.688, 17.81], [-4.337, -22.598, 19.135], [-7.921, -20.646, 17.701], [-6.132, -19.508, 18.972], [-9.69, -17.541, 17.576], [-7.884, -16.469, 18.885], [-0.73, -26.686, 17.739], [1.026, -25.752, 19.207], [-2.54, -23.646, 17.803], [-0.789, -22.619, 19.21], [-4.348, -20.606, 17.668], [-2.598, -19.517, 19.034], [-6.124, -17.512, 17.506], [-4.363, -16.464, 18.899], [-7.874, -14.387, 17.549], [-6.098, -13.413, 18.974], [2.822, -26.718, 17.804], [4.621, -25.742, 19.183], [1.013, -23.67, 17.878], [2.814, -22.618, 19.193], [-0.793, -20.62, 17.754], [1.006, -19.532, 19.046], [-2.554, -17.511, 17.584], [-0.771, -16.487, 18.957], [-4.289, -14.366, 17.587], [-2.526, -13.436, 19.053], [-0.745, -14.4, 17.63], [1.059, -13.423, 19.009], [-6.401, -2.055, 14.376], [-3.204, -1.025, 14.366], [-0.001, -0.003, 14.37], [-5.329, -5.138, 14.366], [-2.131, -4.106, 14.366], [1.081, -3.087, 14.386], [-4.272, -8.219, 14.364], [-1.068, -7.186, 14.378], [2.15, -6.171, 14.385], [-3.215, -11.299, 14.369], [-0.011, -10.271, 14.384], [3.206, -9.255, 14.377], [-2.146, -14.383, 14.379], [1.055, -13.355, 14.382], [4.267, -12.335, 14.369], [-8.542, -1.029, 13.121], [-5.346, 0.002, 13.117], [3.2, -14.385, 13.107], [-7.469, -4.111, 13.123], [-4.269, -3.082, 13.108], [-1.06, -2.056, 13.108], [-6.404, -7.195, 13.117], [-3.198, -6.165, 13.109], [0.01, -5.137, 13.119], [-5.342, -10.276, 13.112], [-2.138, -9.246, 13.116], [1.069, -8.22, 13.122], [-4.275, -13.358, 13.113], [-1.077, -12.329, 13.12], [2.128, -11.304, 13.117], [-6.407, -2.055, 11.48], [-3.203, -1.026, 11.478], [-0.0, -0.001, 11.478], [-5.337, -5.137, 11.478], [-2.132, -4.108, 11.478], [1.071, -3.083, 11.481], [-4.271, -8.22, 11.477], [-1.065, -7.191, 11.481], [2.138, -6.166, 11.482], [-3.205, -11.303, 11.478], [-0.002, -10.274, 11.483], [3.201, -9.25, 11.481], [-2.137, -14.386, 11.48], [1.064, -13.357, 11.481], [4.268, -12.332, 11.478], [-8.543, -1.028, 9.921], [-5.339, 0.0, 9.921], [3.204, -14.385, 9.921], [-7.475, -4.11, 9.921], [-4.271, -3.082, 9.921], [-1.068, -2.055, 9.921], [-6.407, -7.193, 9.921], [-3.204, -6.165, 9.921], [0.0, -5.138, 9.921], [-5.339, -10.275, 9.921], [-2.136, -9.248, 9.921], [1.068, -8.22, 9.921], [-4.271, -13.358, 9.921], [-1.068, -12.33, 9.921], [2.136, -11.303, 9.921], [-6.407, -2.055, 8.288], [-3.204, -1.028, 8.288], [0.0, 0.0, 8.288], [-5.339, -5.138, 8.288], [-2.136, -4.11, 8.288], [1.068, -3.082, 8.288], [-4.271, -8.22, 8.288], [-1.068, -7.193, 8.288], [2.136, -6.165, 8.288], [-3.204, -11.303, 8.288], [0.0, -10.275, 8.288], [3.204, -9.248, 8.288], [-2.136, -14.385, 8.288], [1.068, -13.358, 8.288], [4.271, -12.33, 8.288], [-8.543, -1.028, 7.029], [-5.339, 0.0, 7.029], [3.204, -14.385, 7.029], [-7.475, -4.11, 7.029], [-4.271, -3.082, 7.029], [-1.068, -2.055, 7.029], [-6.407, -7.193, 7.029], [-3.204, -6.165, 7.029], [0.0, -5.138, 7.029], [-5.339, -10.275, 7.029], [-2.136, -9.248, 7.029], [1.068, -8.22, 7.029], [-4.271, -13.358, 7.029], [-1.068, -12.33, 7.029], [2.136, -11.303, 7.029]]}}], "run_times": ["starting structure from the learned potential PET-MAD, 2 runs (120 to 122 atoms): 44 to 53 s each on 16 vCPUs (AMD EPYC).", "r²SCAN+rVV10 relaxation in our DFT code, 2 runs (120 to 122 atoms): 508 to 747 s each on 60 vCPUs (AMD EPYC).", "r²SCAN+rVV10 single point in our DFT code, 2 runs (120 to 122 atoms): 171 to 250 s each on 60 vCPUs (AMD EPYC, Intel Xeon).", "r²SCAN+rVV10 single points on the whole and its two parts in our DFT code, 2 runs (120 to 122 atoms): 185 to 236 s each on 60 vCPUs (AMD EPYC, Intel Xeon)."]}